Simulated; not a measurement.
{"formula": "CdPuF6", "space_group": "Fm-3m", "property": "relaxed structure and formation energy", "method": {"name": "r²SCAN", "program": "dft", "known_error": "On compounds of Pa to Cm in our tests, with or without rVV10, it missed over 50 measured formation enthalpies by 0.07 to 0.08 eV per atom and 147 volumes by 2.2% on average."}, "notes": ["A learned potential took the relaxation's first steps, and DFT finished it. No distortion of lower symmetry was looked for, except any that an order of spins or orbitals brings, so the crystal may be unstable against one.", "The values with spin–orbit coupling rest on a further run, with no atom moved and the spins started along c. All the others leave it out. With Pa to Cm we haven't tested the coupling's effect on the formation energy against measurement, and it can differ much between functionals and between programs.", "The hull is built from a list of measured and predicted phases of these elements, in the same method. Most of those were relaxed by a learned potential and then loosely by DFT, which in a few left the potential's cell as it was.", "In our tests the cohesive energies of Th to Cm missed by up to 1 eV per atom.", "The density takes Pu's mass number as 244.", "The formation energy is relative to hcp Cd, distorted δ-Pu (not its usual form, antiferromagnetic in r²SCAN, unlike the real metal) and F₂ molecules.", "Our list of phases has no other structure of this formula, so none was compared.", "A partly filled 5f shell has several states in r²SCAN, and a calculation can end in one that is up to 0.1 eV per atom above the lowest, with another gap and another ranking of the magnetic orders.", "The moments on plutonium are the spins alone, without the orbital moment, which opposes the spin and is usually as large or larger. The real moments on plutonium, and their order, may be quite different, or they may vanish.", "Plutonium has no stable isotope, so this crystal is radioactive.", "Its gap is called direct or indirect in the zone of the magnetic cell, which is twice as large as the crystal's primitive cell and folds its bands. r²SCAN puts the filled 5f levels of plutonium too high and the empty ones too low, so the real gap may be much wider than r²SCAN's, as it was by 1.5 to 2 eV in our tests of three dioxides.", "With spin–orbit coupling a gap in r²SCAN is usually too narrow, so it needn't be nearer the real one than the gap without.", "r²SCAN can choose the wrong magnetic order, or give one to a crystal that really has none."], "structure": {"cell": {"a": 8.727}, "sites": [["Cd", "4a", 0, 0, 0], ["Pu", "4b", 0.5, 0.5, 0.5], ["F", "24e", 0.2539, 0, 0]], "relaxed_in": "r²SCAN", "before_relaxation": {"source": "a calculated one from the Open Quantum Materials Database", "left_out_as_compressed": true, "compared_with": "the relaxed cell, which is over 3% larger"}}, "values": {"formation_energy_eV_per_atom": -3.268, "energy_above_hull_meV_per_atom": 103, "cohesive_energy_eV_per_atom": 4.47, "band_gap_eV": 1.13, "gap_is_direct": true, "least_direct_gap_eV": 1.13, "density_g_per_cm3": 4.7, "volume_Å3_per_atom": 20.77, "magnetic_order": "antiferromagnetic", "kind_of_order_is_decided_in_this_method": true, "net_moment_μB_per_formula_unit": 0.0, "formation_energy_with_spin_orbit_eV_per_atom": -3.282, "band_gap_with_spin_orbit_eV": 0.87, "dimensions_of_bonding": 3, "is_polar": false, "nearest_neighbours_Å": {"Pu–F": 2.15, "Cd–F": 2.22}, "neighbours": {"Cd": "6 F at 2.22 Å [CdF₆ octahedron]", "Pu": "6 F at 2.15 Å [PuF₆ octahedron]", "F": "1 Pu at 2.15 Å and 1 Cd at 2.22 Å"}, "lowest_mixture_of_other_formulas": [{"formula": "PuF4", "space_group": "C2/c", "share_of_atoms": 0.625, "formation_energy_eV_per_atom": -3.897, "structure_is_from": "the Materials Project"}, {"formula": "CdF2", "space_group": "Fm-3m", "share_of_atoms": 0.375, "formation_energy_eV_per_atom": -2.495, "structure_is_from": "the Materials Project"}], "energy_above_that_mixture_meV_per_atom": 103}, "notes_on_the_results": {"notes": ["The lowest orders that were compared lie within 1 meV per magnetic atom of each other, so in this method the crystal would order only below about 10 K, if at all, unless other pairs of spins couple more strongly.", "Through its 6 F, Cd shares corners with 6 Pu. Through its 6 F, Pu shares corners with 6 Cd.", "The relaxed crystal is itself among the listed phases, one from OQMD."]}, "run_times": {"relaxation_and_ground_state": ["The learned potential PET-OMat, first guess at the structure, which DFT may not use (8 atoms): 9 s on 4 vCPUs (AMD EPYC).", "r²SCAN single point, 6 runs (spin-polarised): from 9 s (8 atoms, 4×4×4 k-mesh, light settings) to 49 s (16 atoms, 108 k-points) on 4 vCPUs (Intel Xeon), summing to 2.2 min.", "r²SCAN relaxation (8 atoms, 4×4×4 k-mesh, spin-polarised, 5 steps): 42 s on 4 vCPUs (Intel Xeon).", "r²SCAN single point with band energies, 2 runs (16 atoms, 108 k-points, spin-polarised): 10 s (bands at 18 k-points) and 11 s (bands at 44 k-points) on 16 vCPUs (AMD EPYC).", "r²SCAN single point with band energies (16 atoms, 36 k-points, bands at 11 k-points, spin-polarised): 45 s on 4 vCPUs (Intel Xeon).", "r²SCAN+SOC single point with band energies, 2 runs (16 atoms, 36 k-points): 98 s (bands at 11 k-points) and 2.7 min (with a search for the band edges over many further k-points) on 16 vCPUs.", "Together these used 90 vCPU-minutes."]}}